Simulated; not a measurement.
{"formula": "Mn2Cl3F", "space_group": "C2/m", "property": "relaxed structure and formation energy", "method": {"name": "r²SCAN+U+rVV10 (U = 1.7 eV on Mn)", "program": "dft", "known_error": "On oxides and halides with a U in our tests, it missed measured formation enthalpies by 0.03 eV per atom and volumes by 2% on average. Its competing phases and elements may have used any of our builds. Put on one zero, their energies agreed within 0.13 meV per atom in nine of ten, but about one magnetic run in fifty ended in another state."}, "notes": ["A learned potential took the relaxation's first steps, and DFT finished it. No distortion of lower symmetry was looked for, except any that an order of spins or orbitals brings, so the crystal may be unstable against one.", "The hull is built from a list of measured and predicted phases of these elements, in the same method. Most of those were relaxed by a learned potential and then loosely by DFT, which in a few left the potential's cell as it was.", "The energies of the metals with a U, and of O₂, F₂ and Cl₂, each have a shift that is fitted to measured formation enthalpies.", "In our tests on fluorides of Cr and Co, the method favoured the metal's higher valence by about 0.2 eV per metal atom, which bears on the energy above the hull.", "A label such as Mn1 counts that element's sites, in the structure's order.", "The formation energy is relative to Mn's fitted energy, Cl₂'s fitted energy and F₂'s fitted energy.", "Our list of phases has no other structure of this formula, so none was compared.", "In our tests on five chlorides and bromides, the gap in r²SCAN with a U was up to 1.5 eV too narrow. We have tested no fluoride, whose gap may be several eV too narrow.", "r²SCAN+U+rVV10 can choose the wrong magnetic order, or give one to a crystal that really has none."], "structure": {"cell": {"a": 15.859, "b": 3.598, "c": 12.019, "beta": 128.15}, "sites": [["Mn", "4i", 0.2259, 0, 0.1062], ["Mn", "4i", 0.2706, 0, 0.6448], ["Cl", "4i", 0.1079, 0, 0.1815], ["Cl", "4i", 0.3578, 0, 0.5233], ["Cl", "4i", 0.3734, 0, 0.087], ["F", "4i", 0.214, 0, 0.7651]], "relaxed_in": "r²SCAN+U+rVV10 (U = 1.7 eV on Mn)", "before_relaxation": {"source": "a calculated one from the Alexandria database", "space_group": "C2/m", "cell": {"a": 16.913, "b": 3.648, "c": 12.358, "beta": 126.96}, "sites": [["Mn", "4i", 0.2285, 0, 0.1087], ["Mn", "4i", 0.2698, 0, 0.6457], ["Cl", "4i", 0.1176, 0, 0.1881], ["Cl", "4i", 0.3475, 0, 0.517], ["Cl", "4i", 0.3633, 0, 0.0772], ["F", "4i", 0.2157, 0, 0.7651]]}}, "values": {"formation_energy_eV_per_atom": -1.922, "energy_above_hull_meV_per_atom": 40, "band_gap_eV": 4.13, "gap_is_direct": true, "least_direct_gap_eV": 4.13, "density_g_per_cm3": 2.9, "volume_Å3_per_atom": 22.47, "magnetic_order": "antiferromagnetic", "kind_of_order_is_decided_in_this_method": true, "net_moment_μB_per_formula_unit": 0.0, "dimensions_of_bonding": 2, "is_polar": false, "nearest_neighbours_Å": {"Mn–F": 2.12, "Mn–Cl": 2.49}, "neighbours": {"Mn1": "2 F at 2.17 Å (112° apart) and 4 Cl (1 at 2.49, 1 at 2.53 and 2 at 2.57 Å) [MnF₂Cl₄ octahedron, angles 80 to 112°]", "Mn2": "1 F at 2.12 Å and 5 Cl (2 at 2.52, 2 at 2.53 and 1 at 2.56 Å) [MnFCl₅ octahedron, angles 82 to 94°]", "Cl1": "3 Mn (2 at 2.52 and 1 at 2.53 Å)", "Cl2": "3 Mn (2 at 2.53 and 1 at 2.56 Å)", "Cl3": "3 Mn (1 at 2.49 and 2 at 2.57 Å)", "F": "3 Mn (1 at 2.12 and 2 at 2.17 Å)"}, "shortest_distances_of_other_pairs_Å": {"Mn–Mn": 3.46}, "lowest_mixture_of_other_formulas": [{"formula": "MnCl2", "space_group": "R-3m", "share_of_atoms": 0.75, "formation_energy_eV_per_atom": -1.635, "structure_is_from": "the Materials Project"}, {"formula": "MnF2", "space_group": "Pbcn", "share_of_atoms": 0.25, "formation_energy_eV_per_atom": -2.944, "structure_is_from": "the Materials Project"}], "energy_above_that_mixture_meV_per_atom": 40}, "notes_on_the_results": {"notes": ["Through its 4 Cl and 2 F, Mn1 shares edges with 6 Mn. Through its 5 Cl and 1 F, Mn2 shares edges with 6 Mn.", "The strongest bonds, judged by their lengths, form layers, and the shortest contact between those is Cl–Cl at 3.51 Å.", "The MnF₂ in the mixture lies 3 meV per atom below its usual form, which is in space group P4_2/mnm (COD 9007535).", "Occupations of the d shells' natural orbitals, out of 1 for each spin, with U = 1.7 eV on Mn: Mn1, majority 1.00 × 5 and minority 0.09, 0.08, 0.02 × 3; Mn2, majority 1.00 × 5 and minority 0.10, 0.09, 0.02 × 3.", "The band gap is direct, at the zone-boundary point k = (1, 0, 0). The valence bands are as high at the zone-boundary point k = (1, 0, −0.5), to within 0.01 eV. Here k is in the reciprocal axes of the conventional cell."]}, "run_times": {"relaxation_and_ground_state": ["The learned potential PET-OMat, first guess at the structure, which DFT may not use (12 atoms): 10 s on 4 vCPUs (AMD EPYC).", "r²SCAN+U+rVV10 single point, 7 runs (12 atoms, spin-polarised): from 15 s (40 k-points) to 24 s (24 k-points, light settings) on 4 vCPUs (Intel Xeon), summing to 1.9 min.", "r²SCAN+U+rVV10 single point, 26 runs (spin-polarised, light settings): from 4 s to 38 s (both of those: 24 atoms, 12 k-points) on 16 vCPUs, summing to 4.3 min.", "r²SCAN+U+rVV10 relaxation, 7 runs (12 atoms, spin-polarised): from 6 s (48 k-points, 2 steps) to 36 s (144 k-points, 2 steps) on 16 vCPUs, summing to 2.6 min.", "r²SCAN+U+rVV10 single point with band energies, 2 runs (12 atoms, 144 k-points, spin-polarised): 20 s (bands at 31 k-points) and 50 s (bands at 90 k-points) on 16 vCPUs (Intel Xeon).", "Together these used 2.3 vCPU-hours."]}}